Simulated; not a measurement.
{"formula": "ZrPd2", "space_group": "I4/mmm", "property": "orbital make-up of the electronic states", "method": {"name": "r²SCAN, with Löwdin's projections of the states", "program": "our DFT code", "known_error": "In our tests on 61 crystals, our DFT code and VASP agreed within 0.05 eV on a centre and 1 point on a share nine times in ten, but another choice of orbitals often changes a share by 10 to 60% of itself, and typically moves a centre by 0.1 eV, or by 0.3 for an early metal's d and 0.7 for a metal's p."}, "notes": ["Our DFT code projects the states on free atoms' orbitals, made orthogonal by Löwdin's method, and our own script averages over energy, so counts and shares are approximate.", "A shell's centre is the mean energy of the middle 80% of its filled states, over all its element's atoms, and its marks are the means around their 10% and 90% points. Its count includes its share of the bonds, so a formally empty shell has one too.", "Energies are from the Fermi level, and states are counted down to −12 eV, or −17 for Zr 4d. A shell may have gaps between its marks, so its centre is a mean and needn't be a level. Weight in a distant band can pull a mark far out, and the centre too.", "Densities of states are of both spins, and are converged to about 5%, except beside narrow peaks and in dips. Those at the Fermi level are averaged over about 0.1 eV, so beside a steep edge they take in its tail.", "The rest of the states lies in shells that aren't named, such as most elements' outer s, or in no orbital, as between the atoms. Most metals' empty p shells aren't projected on, so their neighbours' counts and shares take in part of that weight."], "structure": {"cell": {"a": 3.443, "c": 8.688}, "sites": [["Zr", "2a", 0, 0, 0], ["Pd", "4e", 0, 0, 0.3376]], "relaxed_in": "r²SCAN", "starting_structure": "a calculated one from the Materials Project"}, "values": {"filled_shells": {"Zr 4d": {"electrons_per_atom": 2.8, "centre_eV": -2.47, "lower_mark_eV": -4.6, "upper_mark_eV": -0.3}, "Pd 4d": {"electrons_per_atom": 9.3, "centre_eV": -3.08, "lower_mark_eV": -4.5, "upper_mark_eV": -1.5}}, "states_at_the_fermi_level_per_eV_per_atom": 0.58, "mean_states_per_eV_per_atom_in_ranges_from_the_fermi_level": {"−1.5 to 0 eV": 0.76, "−0.3 to 0 eV": 0.65, "0 to 0.3 eV": 0.43, "0 to 1.5 eV": 0.44}, "shares_at_the_fermi_level_percent": {"Zr 4d": 50, "Pd 4d": 18, "the rest": 32}, "states_at_the_fermi_level_per_eV_per_atom_of_its_element": {"Zr 4d": 0.86, "Pd 4d": 0.16}}, "ground_state": {"method": "r²SCAN", "program": "our DFT code", "energy_above_hull_meV_per_atom": 12, "magnetic_order": "none"}, "notes_on_the_results": {"notes": ["Within 1.5 eV of the Fermi level the density of states, per eV and atom and averaged over about 0.1 eV, is highest (1.29) at the lower end of that range. Within 1.5 eV of the Fermi level it is lowest (0.29) at +0.40 eV."]}, "run_times": {"this_property": ["Our DFT code, r²SCAN single point with density of states (3 atoms, 11×11×11 k-mesh, 20×20×20 k-mesh for the density of states): 18 s on 4 vCPUs (AMD EPYC)."]}}